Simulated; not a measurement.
{"what": "The passage of one Nb atom through monolayer 1H-MoS₂ with no defect.", "series": ["Metals through monolayer 1H-MoS₂ with no defect (the metal changes)", "Nb through openings in monolayer 1H-MoS₂ (the opening changes)", "Nb through sheets with no defect (the sheet changes)"], "method": "Plane-wave PAW DFT in our DFT code, with a smooth cutoff about 450 eV, Gaussian smearing of 0.01 eV, a dipole correction and a search for lower electronic states at each minimum and top. Structures, and every value that names no other method, are from r²SCAN+rVV10 on Γ alone, at its own lattice constant. The values of HSE06+rVV10, rev-vdW-DF2, RPBE are single points at those structures, and not their own minima or saddles. HSE06's rVV10 has our DFT code's own fitted damping. RPBE has no dispersion. Each value under energies includes the change that r²SCAN+rVV10 gave on a Γ-centred 3×3 k-mesh. The periodic cell is neutral, with one guest, and the sheet free-standing, with no substrate, metal film or field. Energies are static, with no zero-point or thermal terms, and with collinear spin and no spin–orbit coupling.", "search": "The learned potential PET-MAD-S 1.6 proposed the structures: it dropped the atom on up to ten spots of each face (or of one, where they're alike) and put it at 16 random places in the sheet, all within 2.4 Å of the cell's middle, and relaxed 10 ways through, of which 3 had their minima relaxed in DFT. The minima and tops given here were then relaxed in r²SCAN+rVV10, with every atom free and the cell fixed, the tops by a climbing elastic band. The atom was also dropped on any of the usual sites that those lacked in r²SCAN+rVV10 itself. The path is the lowest over all those hops, which may be joined through copies by symmetry. Hops that looked far lower than the highest weren't climbed. No path was tried on which the atom stays behind in place of one of the sheet's, so a lower route may exist.", "lab_check": "The barriers are unchecked, as we found no measured one for a metal's passage through a known opening. Against related measurements, mostly on supported sheets or bulk crystals, r²SCAN+rVV10 missed two of our marks. Taking a top under the free atom's energy plus 0.3 eV as passable, it gave 4 of 5 reported outcomes (3 of them inferred with DFT's help), but not the only one that was blocked, Au at bilayer silica. For K on graphene it gave a binding 46% (0.46 eV) stronger, and a height just over 7% lower, than those on graphite, against marks of 25% and 7%. It met our marks on 6 bond lengths in graphene's holes (1.2% off on average; 4 are EXAFS fits of N-doped carbon powders) and on adatoms' sites and magnetism (5 of 6 right, but not Co's site).", "known_errors": "The search can miss a lower path or minimum. A second one, with other random starts and twice the effort, moved 5 of 58 random cases' barriers by over 0.1 eV: one down by 0.4 eV (53%), and four up by 8 to 14%. Another learned potential led DFT to a barrier over 0.1 eV lower in 2 of 27 (by 4 to 5%), and to such a deeper minimum in 1 of 28 (by 7% of its binding). Cells about twice as large moved 10 barriers by 0.05 eV on average (1.5% of their mean, but 45% of the smallest), and their binding energies by up to 7%, though the cases that depend most on the k-mesh weren't among them. In 4 cases VASP, on the same structures, differed by up to 0.02 eV in the barrier (at most 8%) and up to 0.13 eV in the binding energy (29% of that one).", "definitions": "A minimum counts if the guest has pulled none of the sheet's atoms from its place, or else only where no other was found. A landing is the lowest such one that an atom dropped from that side relaxed into, which can lie within the sheet, or at which the proposed paths stopped at over 2.1 Å from the middle on that side, if the way from there has the same top. A barrier is the path's top over that landing, so it leaves out the energy to get away again afterwards. The binding energy is the free atom's and the empty sheet's, less that of the deepest minimum that counts, which needn't lie on the path. A height is over the sheet's middle plane, as that lies about the atom. The solid metal is bcc Nb.", "empty_sheet": {"cell": "Mo27S54", "unstrained_lattice_constant_A": 3.172, "faces_are_alike": true, "widest_straight_channel_radius_to_the_nuclei_A": 1.83, "cell_moment_muB": {"r²SCAN+rVV10": 0.0, "HSE06+rVV10": 0.0, "rev-vdW-DF2": 0.0, "RPBE": 0.0}, "highest_filled_and_lowest_empty_level_from_the_upper_vacuum_eV": {"r²SCAN+rVV10": [-6.17, -4.39], "HSE06+rVV10": [-6.45, -4.27]}}, "free_atom_moment_muB": {"r²SCAN+rVV10": 5.0, "HSE06+rVV10": 5.0, "rev-vdW-DF2": 5.0, "RPBE": 5.0}, "outcome": "A trap lies on the path, out of which the atom has to climb about 3.6 eV in r²SCAN+rVV10, more than the barrier from above. In r²SCAN+rVV10 the cell's moment is 5 μB at the upper landing and 1 at the top, so the barrier assumes that the spin changes freely on the way.", "energies": {"barrier_from_above_eV": {"r²SCAN+rVV10": 2.19, "HSE06+rVV10": 1.61, "rev-vdW-DF2": 1.94, "RPBE": 2.37}, "binding_energy_eV": {"r²SCAN+rVV10": 2.66, "HSE06+rVV10": 2.69, "rev-vdW-DF2": 2.97, "RPBE": 2.16}, "top_over_the_free_atom_eV": {"r²SCAN+rVV10": -0.47, "HSE06+rVV10": -1.08, "rev-vdW-DF2": -1.03, "RPBE": 0.21}, "deepest_minimum_over_the_solid_metal_eV": {"r²SCAN+rVV10": 4.1}, "top_over_the_solid_metal_eV": {"r²SCAN+rVV10": 6.29}}, "agreement": {"barrier_from_above": "The 4 functionals span 0.76 eV (35% of r²SCAN+rVV10's value), and agree on the sign.", "binding_energy": "The 4 functionals span 0.81 eV (30% of r²SCAN+rVV10's value), and agree on the sign.", "top_over_the_free_atom": "The 4 functionals span 1.29 eV (274% of r²SCAN+rVV10's value), and differ in sign."}, "landing_from_above": {"height_A": 2.93, "nearest_neighbours_A": {"S": [2.37, 2.37, 2.37], "Mo": [2.94]}, "guest_hirshfeld_moment_muB": 2.61, "guest_bader_charge_e": 1.12, "largest_move_of_a_sheet_atom_A": 0.17, "cell_moment_muB": {"r²SCAN+rVV10": 5.0, "HSE06+rVV10": 5.0, "rev-vdW-DF2": 5.0, "RPBE": 5.0}, "highest_filled_and_lowest_empty_level_from_the_upper_vacuum_eV": {"r²SCAN+rVV10": [-4.54, -3.9], "HSE06+rVV10": [-4.78, -3.79]}}, "top_of_the_path": {"height_A": 0.69, "nearest_neighbours_A": {"S": [2.31, 2.37, 2.44, 2.7], "Mo": [2.51, 2.61, 2.94, 3.19]}, "guest_hirshfeld_moment_muB": 0.1, "guest_bader_charge_e": 1.42, "sheet_bonds_opened": ["Mo–S from 2.40 to 4.56 Å", "Mo–S from 2.40 to 3.51 Å"], "sheet_bonds_made": ["Mo–S from 3.98 to 2.52 Å", "Mo–S from 3.98 to 2.59 Å"], "largest_move_of_a_sheet_atom_A": 1.49, "cell_moment_muB": {"r²SCAN+rVV10": 1.0, "HSE06+rVV10": 1.0, "rev-vdW-DF2": 1.0, "RPBE": 1.0}, "highest_filled_and_lowest_empty_level_from_the_upper_vacuum_eV": {"r²SCAN+rVV10": [-5.44, -5.02], "HSE06+rVV10": [-5.81, -4.91]}, "energy_of_bending_the_sheet_alone_eV": 7.81}, "lower_minimum_with_an_atom_of_the_sheet_out_of_its_place": {"under_the_deepest_that_counts_eV": 1.43, "height_A": -2.11, "from_the_axis_A": 1.07, "nearest_neighbours_A": {"S": [2.17, 2.53, 2.53], "Mo": [2.71, 2.71, 3.24]}, "sheet_bonds_opened": ["Mo–S from 2.40 to 3.95 Å", "Mo–S from 2.40 to 4.47 Å", "Mo–S from 2.40 to 4.47 Å"]}, "path": {"about": "From above to below, in r²SCAN+rVV10, without the finer mesh. Energies count from the landing from above, and the images' include the smearing's entropy.", "steps": [{"minimum_eV": 0.0, "height_A": 2.93, "nearest_neighbours_A": {"S": [2.37, 2.37, 2.37], "Mo": [2.94]}}, {"hop": "climbed", "top_eV": 0.7, "images_height_A": [2.93, 3.14, 3.28, 3.16, 3.03], "images_eV": [0.0, 0.44, 0.7, 0.64, 0.58], "images_cell_moment_muB": [5.0, 5.0, 5.0, 5.0, 5.0]}, {"minimum_eV": 0.58, "height_A": 3.03, "nearest_neighbours_A": {"S": [2.4, 2.4, 2.4]}}, {"hop": "not climbed, as it looked far lower than the highest"}, {"minimum_eV": -1.43, "height_A": 2.11, "nearest_neighbours_A": {"S": [2.17, 2.53, 2.54], "Mo": [2.71, 2.72, 3.24]}}, {"hop": "climbed", "top_eV": 2.12, "images_height_A": [2.11, 1.96, 1.77, 1.74, 1.39, 1.18, 1.13, 0.69, 0.0], "images_eV": [-1.43, -0.6, 0.28, 0.44, 1.21, 1.28, 1.54, 2.12, 1.79], "images_cell_moment_muB": [1.0, 1.0, 1.0, 1.0, 1.0, 1.0, 1.0, 1.0, 1.0]}, {"minimum_eV": 1.79, "height_A": 0.0, "nearest_neighbours_A": {"S": [2.38, 2.38, 2.55, 2.55, 2.62, 2.62], "Mo": [2.48, 2.56, 2.6]}}, {"hop": "a copy of another by symmetry", "top_eV": 2.12, "images_height_A": [-0.0, -0.69, -1.13, -1.18, -1.39, -1.74, -1.77, -1.96, -2.11], "images_eV": [1.79, 2.12, 1.54, 1.28, 1.21, 0.44, 0.28, -0.6, -1.43], "images_cell_moment_muB": [1.0, 1.0, 1.0, 1.0, 1.0, 1.0, 1.0, 1.0, 1.0]}, {"minimum_eV": -1.43, "height_A": -2.11, "nearest_neighbours_A": {"S": [2.17, 2.53, 2.54], "Mo": [2.71, 2.72, 3.24]}}, {"hop": "not climbed, as it looked far lower than the highest"}, {"minimum_eV": 0.58, "height_A": -3.03, "nearest_neighbours_A": {"S": [2.4, 2.4, 2.4]}}, {"hop": "a copy of another by symmetry", "top_eV": 0.7, "images_height_A": [-3.03, -3.16, -3.28, -3.14, -2.93], "images_eV": [0.58, 0.64, 0.7, 0.44, 0.0], "images_cell_moment_muB": [5.0, 5.0, 5.0, 5.0, 5.0]}, {"minimum_eV": 0.0, "height_A": -2.93, "nearest_neighbours_A": {"S": [2.37, 2.37, 2.37], "Mo": [2.94]}}], "higher_paths_tops_eV": [2.49, 2.72]}, "structures": {"about": "Cartesian positions in Å, from r²SCAN+rVV10, of the guest and of 24 of the sheet's atoms about its way.", "cell": [[14.276, 8.242, 0.0], [-14.276, 8.242, 0.0], [0.0, 0.0, 17.0]], "empty": ["Mo 3.17 1.83 0.00", "S -3.17 3.66 1.56", "S -3.17 3.66 -1.56", "Mo 0.00 1.83 0.00", "S 1.59 0.92 1.56", "S 1.59 0.92 -1.56", "Mo -1.59 4.58 0.00", "S 0.00 3.66 1.56", "S 0.00 3.66 -1.56", "Mo 1.59 4.58 0.00", "S 3.17 3.66 1.56", "S 3.17 3.66 -1.56", "Mo -1.59 -0.92 0.00", "S 0.00 -1.83 1.56", "S 0.00 -1.83 -1.56", "Mo 1.59 -0.92 0.00", "S 3.17 -1.83 -1.56", "S -3.17 -1.83 1.56", "S -3.17 -1.83 -1.56", "S -4.76 0.92 1.56", "S -4.76 0.92 -1.56", "Mo -3.17 1.83 0.00", "S -1.59 0.92 1.56", "S -1.59 0.92 -1.56"], "landing_from_above": ["Nb 0.00 1.83 3.02", "Mo 3.20 1.84 0.02", "S -3.20 3.68 1.57", "S -3.17 3.66 -1.55", "Mo 0.00 1.83 0.08", "S 1.69 0.85 1.68", "S 1.56 0.93 -1.49", "Mo -1.61 4.59 0.02", "S 0.00 3.79 1.68", "S 0.00 3.64 -1.49", "Mo 1.61 4.59 0.02", "S 3.20 3.68 1.57", "S 3.17 3.66 -1.55", "Mo -1.59 -0.94 0.02", "S 0.00 -1.86 1.57", "S 0.00 -1.83 -1.55", "Mo 1.59 -0.94 0.02", "S 3.16 -1.83 -1.56", "S -3.19 -1.86 1.56", "S -3.17 -1.83 -1.56", "S -4.79 0.91 1.56", "S -4.75 0.92 -1.56", "Mo -3.20 1.84 0.02", "S -1.70 0.85 1.68", "S -1.56 0.93 -1.49"], "top_of_the_path": ["Nb -0.98 2.03 0.84", "Mo 3.50 1.54 -0.05", "S -3.04 3.58 1.64", "S -3.17 3.54 -1.41", "Mo 1.29 2.58 -0.09", "S 1.65 0.88 1.59", "S 1.74 0.81 -1.60", "Mo -1.60 4.78 0.01", "S 0.11 4.08 1.59", "S -0.04 3.86 -1.59", "Mo 1.59 5.01 -0.13", "S 3.07 3.59 1.38", "S 3.12 3.59 -1.61", "Mo -1.68 -1.02 0.20", "S 0.02 -1.88 1.64", "S -0.07 -1.77 -1.46", "Mo 1.58 -0.98 0.04", "S 3.19 -1.85 -1.53", "S -3.34 -1.99 1.62", "S -3.20 -1.82 -1.48", "S -5.05 0.77 1.68", "S -4.87 0.83 -1.55", "Mo -3.47 1.63 0.18", "S -2.10 0.49 2.14", "S -1.63 0.94 -1.16"]}, "run_times": ["relaxation with r²SCAN+rVV10 in our DFT code (3 atoms): 6 s on 8 vCPUs (AMD EPYC).", "starting structures, relaxed by the learned potential PET-MAD-S 1.6 (81 atoms): 48 s on 4 vCPUs (AMD EPYC).", "r²SCAN+rVV10 relaxations in our DFT code, with searches for lower electronic states, 15 runs (81 to 82 atoms): 88 to 596 s each on 16 vCPUs (AMD EPYC, Intel Xeon).", "a search for resting places and paths, by the learned potential PET-MAD-S 1.6 (82 atoms): 2,426 s on 8 vCPUs (AMD EPYC).", "r²SCAN+rVV10 climbing elastic band in our DFT code, with a search for lower electronic states at its top, 5 runs (82 atoms): 1,013 to 2,077 s each on 16 vCPUs (AMD EPYC, Intel Xeon).", "single points in our DFT code, with searches for lower electronic states, by r²SCAN+rVV10, rev-vdW-DF2, RPBE, 4 runs (1 to 82 atoms): 61 to 731 s each on 16 vCPUs (AMD EPYC).", "HSE06+rVV10 single point in our DFT code, started from r²SCAN+rVV10's, with searches for lower electronic states, 4 runs (1 to 82 atoms): 25 to 58 s each on one H200.", "single points in our DFT code, with searches for lower electronic states, by r²SCAN+rVV10 (81 atoms): 403 s on 16 vCPUs (Intel Xeon).", "r²SCAN+rVV10 relaxation of the solid metal in our DFT code (1 atoms): 9 s on 8 vCPUs (AMD EPYC)."]}